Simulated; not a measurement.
{"formula": "AgScS2", "space_group": "P-3m1", "property": "point defect", "of": {"defect": "Ag on Sc's site"}, "method": {"name": "DD-RSH-CAM supercell at one k-point, with the atoms held where r²SCAN left them after a search in PBEsol, and corrected for its size", "program": "VASP 6.6.1, with our DFT code for the band gap and the permittivities, and pydefect 0.10.1 for the correction"}, "notes": ["Charges from +2 to −4 were calculated, in a supercell of 48 atoms whose images lie 9.8 Å apart. There, at one mean-value k-point, away from Γ, VASP relaxed 25 defect structures with PBEsol, and then, with r²SCAN, the best at each charge that the defect held. A relaxation stops, often at its first step in the second functional, once it is predicted to gain under 4 meV more in the first or 8 meV in the second, and that gain is counted. One that runs out of steps may have up to 50 meV left. The size correction (after Kumagai and Oba) uses a static permittivity of 15 to 30 by axis.", "VASP then ran DD-RSH-CAM on six of the defect's structures and on the perfect cell, with the atoms held. Those are the states that were stable in r²SCAN or might become so, with any other spin that lay lowest in PBEsol but that neither of the two could hold, and the hybrid hasn't tested any other charge. The valence-band top is the perfect cell's highest level, moved by r²SCAN's step from its k-point to the true top, and the gap of 2.2 eV is DD-RSH-CAM's by our DFT code. DD-RSH-CAM's share of exact exchange falls from 100% at short range to 11% at long range, which is the inverse of the crystal's electronic permittivity, and is half way between at 0.4 Å.", "The remaining notes are on the crystal's structure and ground state.", "r²SCAN puts Cu's and Ag's filled d levels too high, so such a compound's gap is typically 0.6 to 1.1 eV too narrow, and can close."], "caution": "Some of these results are doubtful; see the notes after them.", "values": {}, "structure": {"cell": {"a": 3.718, "c": 6.434}, "sites": [["Ag", "1a", 0, 0, 0], ["Sc", "1b", 0, 0, 0.5], ["S", "2d", "1/3", "2/3", 0.2739]], "relaxed_in": "r²SCAN", "starting_structure": "a calculated one from the Open Quantum Materials Database"}, "ground_state": {"method": "r²SCAN", "program": "our DFT code", "energy_above_hull_meV_per_atom": 0, "magnetic_order": "none"}, "notes_on_the_results": {"notes": ["Its levels in DD-RSH-CAM aren't settled, since at a charge of +1 a carrier has a wide orbital, which in so small a cell gains up to 0.2 eV too much by exchange with itself.", "Counting from the valence-band top, the study from r²SCAN's energies, in HSE06's gap of 1.9 eV, has (0/−1) at 0.12 eV; (−1/−2) at 0.79 eV. That puts (0/−1) 1.81 eV and (−1/−2) 1.14 eV below HSE06's conduction-band bottom. Not all of that study's levels are settled.", "These further numbers aren't settled. By DD-RSH-CAM's own states, at +2, +1, 0, −1 and −2, (+1/0) lies 0.08 eV above the valence-band top, (0/−1) lies 0.46 eV above the valence-band top and (−1/−2) lies 0.77 eV above the valence-band top. The energy of so spread a hole depends on the cell. At its one k-point, the perfect crystal's highest filled level lies 0.28 eV below the valence-band top, and the hole gains up to 0.21 eV by exchange with itself.", "Another form of this crystal is 4 meV per atom lower, so this one may be unstable to a distortion that this supercell can't hold."], "on_the_method": {"known_error": "This sort of defect wasn't checked systematically, but donors' levels deeper than 0.1 eV were 0.4 eV from measured ones on average, and anion vacancies' 0.2 eV."}}, "run_times": {"this_property": ["Our DFT code, r²SCAN DFPT permittivity and Born charges with their ground state (4 atoms, 243 k-points, further k-points of its own for the field's response): 34 s on 4 vCPUs (AMD EPYC).", "Our DFT code, RPA@r²SCAN dielectric matrix at one q-point with its ground state (4 atoms, 9 k-points, 691 empty bands, 150 eV screening cutoff): 3 s on 4 vCPUs (AMD EPYC).", "Our DFT code, DD-RSH-CAM single point (4 atoms, 243 k-points): 15 s on 16 vCPUs (Intel Xeon).", "Our DFT code, DD-RSH-CAM's screened stand-in single point with band energies (4 atoms, 243 k-points, bands at 3 k-points): 32 s on 16 vCPUs (Intel Xeon).", "Our DFT code, r²SCAN single point (4 atoms, 144 k-points): 7 s on 4 vCPUs (Intel Xeon).", "Our DFT code, HSE06 single point with band energies (4 atoms, 243 k-points, bands at 3 k-points): 30 s on 16 vCPUs (Intel Xeon).", "Our DFT code, r²SCAN single point with band energies (4 atoms, 288 k-points, bands at 4 k-points): 8 s on 4 vCPUs (Intel Xeon).", "Our DFT code, r²SCAN DFPT Γ-point phonons, permittivity and Born charges with their ground state (4 atoms, 243 k-points, further k-points of its own for the field's response): 41 s on 4 vCPUs (AMD EPYC).", "Our DFT code, r²SCAN DFPT Γ-point phonons with their ground state (4 atoms, 972 k-points): 13 s on 16 vCPUs (AMD EPYC).", "pydefect, finite-size charge corrections, 40 runs: 2 to 3 s each on 4 vCPUs, summing to 82 s.", "Its runs, timed or not, include those on the perfect crystal, and the semilocal search for the defect's structures."]}}